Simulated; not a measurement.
{"formula": "Pd8Sb2As", "space_group": "C2/m", "property": "Mössbauer parameters", "of": {"nucleus": "121Sb"}, "method": {"name": "r²SCAN", "program": "dft", "known_error": "In our tests its isomer shifts missed 16 measured ones by 0.5 mm/s on average, and its quadrupole couplings missed 83 measured ones of various elements, three of them Sb's, by 10% in the median."}, "notes": ["The parameters are for atoms at rest. Velocities are for the γ ray of 37.13 keV. The coupling is eQVzz, for the ground level's tabulated quadrupole moment Q of −543 mb (Stone, IAEA, INDC(NDS)-0833, 2021).", "The isomer shift is against InSb, from the density at the nucleus by a straight line that is fitted to the measured shifts of 16 sites. In our tests that line put InSb itself at +0.47 mm/s, and not at zero. How well it ranks similar crystals hasn't been tested.", "Spin–orbit coupling is left out, which can move the gradients at and beside Sb. In our tests it moved some heavy elements' by next to nothing, and Bi's in Bi₂Se₃ by over half."], "caution": "Some of these results are doubtful; see the notes after them.", "structure": {"cell": {"a": 14.514, "b": 4.32, "c": 6.224, "beta": 111.7}, "sites": [["Pd", "4i", 0.0928, 0, 0.4264], ["Pd", "4i", 0.1608, 0, 0.9383], ["Pd", "4i", 0.3075, 0, 0.7303], ["Pd", "4i", 0.4777, 0, 0.2025], ["Sb", "4i", 0.323, 0, 0.3231], ["As", "2a", 0, 0, 0]], "relaxed_in": "r²SCAN", "starting_structure": "a calculated one from the Alexandria database"}, "values": {"sites": {"Sb": {"isomer_shift_mm_per_s": 1.77, "quadrupole_coupling_mm_per_s": -1.54, "Vzz_1e21_V_per_m2": 3.52, "asymmetry": 0.14, "Vzz_axis": "at 23° to its shortest bond (to Pd)"}}}, "ground_state": {"method": "r²SCAN", "program": "dft", "energy_above_hull_meV_per_atom": 26, "magnetic_order": "none"}, "notes_on_the_results": {"notes": ["At Sb, a coarser mesh of k-points changes the quadrupole coupling by 0.09 mm/s.", "By Löwdin's projections, Sb's valence shell holds 1.54 s and 3.33 p electrons, of which the p orbital along the axis of Vzz holds 1.09 electrons, and the two across it 1.12 each on average. These counts move charge from anions to cations, so they compare only between sites with like neighbours, and to about 0.03 electron. In our tests an imbalance of under 0.2 electron followed the gradient poorly. In a few test crystals an s electron was worth about −19 mm/s of shift, and a p electron +1."]}, "run_times": {"this_property": ["r²SCAN single point with electric field gradients, 2 runs (11 atoms): 10 s (512 k-points) and 27 s (1,080 k-points) on 16 vCPUs (AMD EPYC).", "r²SCAN single point (11 atoms, 512 k-points): 24 s on 16 vCPUs (AMD EPYC).", "Together these used 16 vCPU-minutes."]}}